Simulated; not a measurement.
{"formula": "CaZn(CO3)2", "space_group": "R-3", "property": "surface energy and band edges", "of": {"face": "(1 0 -1 4)", "termination": "O, with O at 0.23 Å and C at 0.79 Å beneath it as cut"}, "method": {"name": "r²SCAN on a slab, with HSE06 for the band edges that are marked so", "program": "dft", "known_error": "In our tests on ten faces, ionisation energies were on average 0.4 eV off in HSE06 and 0.8 in r²SCAN, and up to 1.1 and 1.7 too low (MgO), and seven faces' affinities 0.3 and 0.4 eV off on average, and up to 0.9 and 1.2; the surface energy is untested."}, "notes": ["The band edges are the crystal's own, and leave out the face's states in the gap.", "The cut breaks 5.4 Ca–O (2.36 Å) and 5.4 Zn–O (2.10 Å) bonds per nm², for the two new faces together.", "The slab is bare and stoichiometric. A learned potential (PET-OMat) chose its cut and starting positions, from which r²SCAN relaxed it, with its middle held. A reconstruction may have been missed.", "The remaining notes are on the crystal's structure and ground state.", "The gap in r²SCAN is typically 20 to 30% too narrow, by our tests."], "values": {"surface_energy_J_per_m2": 0.5, "ionisation_energy_eV": 6.77, "electron_affinity_eV": 1.97, "ionisation_energy_hse06_eV": 7.72, "electron_affinity_hse06_eV": 1.54, "gap_at_face_eV": 4.5, "filled_surface_states_above_valence_top_eV": 0.3, "tensile_surface_stress_averaged_over_directions_N_per_m": 1.4, "outer_atoms_move_out_from_slab_middle_A": {"O": -0.14}}, "structure": {"cell": {"a": 4.812, "c": 16.017}, "sites": [["Ca", "3a", 0, 0, 0], ["Zn", "3b", 0, 0, 0.5], ["C", "6c", 0, 0, 0.2423], ["O", "18f", 0.0275, 0.2799, 0.2436]], "relaxed_in": "r²SCAN", "starting_structure": "a calculated one from the Materials Project", "slab": {"atoms": 60, "thickness_A": 17.3, "surface_cell": {"a": 4.81, "b": 7.71, "gamma": 90.0}}}, "ground_state": {"method": "r²SCAN", "program": "dft", "energy_above_hull_meV_per_atom": 1, "magnetic_order": "none"}, "run_times": {"this_property": ["The learned potential PET-OMat, first guess at the structure, which DFT may not use (10 atoms): 9 s on 4 vCPUs (Intel Xeon).", "The learned potential PET-OMat, screening and relaxations of candidate slabs, 3 runs (at most 128 atoms): from 2.6 min (1 face) to 8.5 min (13 faces) on 16 vCPUs (Intel Xeon), summing to 14 min.", "r²SCAN relaxation in a fixed cell, 6 runs (cell with vacuum): from 21 s (30 atoms, 12 k-points, 10 steps) to 31 s (60 atoms, 8 k-points, 9 steps) on 16 vCPUs (AMD EPYC), summing to 2.7 min.", "r²SCAN single point, 8 runs: from 7 s (20 atoms, 75 k-points) to 32 s (80 atoms, 15 k-points, cell with vacuum) on 16 vCPUs (AMD EPYC), summing to 2.2 min.", "r²SCAN single point, 4 runs: from 8 s (10 atoms, 140 k-points) to 22 s (40 atoms, 6 k-points, cell with vacuum) on 4 vCPUs (AMD EPYC), summing to 54 s.", "r²SCAN single point with band energies, 3 runs (bands at 29 k-points, cell with vacuum): from 45 s (60 atoms, 15 k-points) to 66 s (80 atoms, 15 k-points) on 16 vCPUs (AMD EPYC), summing to 2.6 min.", "r²SCAN single point with band energies, 2 runs (10 atoms, bands at 1 k-point): 5 s (4×4×4 k-mesh) and 5 s (81 k-points) on 4 vCPUs (AMD EPYC).", "HSE06 single point with band energies (10 atoms, 4×4×4 k-mesh, bands at 2 k-points): 13 s on 16 vCPUs (AMD EPYC).", "HSE06 single point, 3 runs (6 k-points, cell with vacuum): from 32 s (30 atoms) to 56 s (60 atoms) on 16 vCPUs (AMD EPYC), summing to 2.1 min.", "Together these used 6.6 vCPU-hours.", "These runs were for 3 cuts of its faces together."]}}